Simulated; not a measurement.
{"formula": "Ag3AuTe2", "space_group": "P-1", "property": "plasma frequency and Fermi velocity", "method": {"name": "r²SCAN+rVV10", "program": "The DFT code and BoltzTraP2 26.3.1", "known_error": "In our tests on 28 metals, its plasma frequencies missed the measured ones by 13% in the median and were mostly too high, most of all in the magnets Fe and FeSn, at 1.7 and 2.6 times the measured."}, "notes": ["BoltzTraP2 interpolated the bands from 1010 irreducible k-points. The sums over the Fermi surface are at 300 K, without spin–orbit coupling. The plasma frequency is Drude's, unscreened. All electrons are taken to have one mean free path λ, which isn't calculated. Correlations that make electrons heavier are left out.", "The remaining notes are on the crystal's structure and ground state.", "r²SCAN+rVV10 puts Cu's and Ag's filled d levels too high, so such a compound's gap is typically 0.6 to 1.1 eV too narrow, and can close."], "caution": "The crystal's structure or ground state is in some doubt; see the notes after the results.", "structure": {"cell": {"a": 5.625, "b": 6.84, "c": 7.379, "alpha": 100.41, "beta": 91.72, "gamma": 91.75}, "sites": [["Ag", "2i", 0.019, 0.1792, 0.4243], ["Ag", "2i", 0.2784, 0.541, 0.3458], ["Ag", "2i", 0.5043, 0.2707, -0.057], ["Au", "2i", 0.2245, 0.5093, 0.7375], ["Te", "2i", 0.0064, 0.8007, 0.1687], ["Te", "2i", 0.4937, 0.8263, 0.6935]], "relaxed_in": "r²SCAN+rVV10", "starting_structure": "a calculated one from the Alexandria database"}, "values": {"plasma_frequency_eV": 1.87, "rms_fermi_velocity_1e5_m_per_s": 4.01, "resistivity_times_mean_free_path_1e-16_ohm_m2": 64.6, "lowest_plasma_frequency_eV": 1.43, "highest_plasma_frequency_eV": 2.21, "resistivity_times_mean_free_path_along_best_axis_1e-16_ohm_m2": 50.2, "resistivity_times_mean_free_path_along_worst_axis_1e-16_ohm_m2": 88.2}, "ground_state": {"method": "r²SCAN+rVV10", "program": "dft", "energy_above_hull_meV_per_atom": 14, "magnetic_order": "none"}, "notes_on_the_results": {"notes": ["The plasma frequency is 2.21 eV at 23° from the normal to the bc plane, 1.89 at 12° from [11−1] and 1.43 at 17° from [011], with a root mean square of 1.87. On their own k-mesh, these sums have 0.19 states per eV and atom at the Fermi level.", "The resistivity times λ is 50.2 × 10⁻¹⁶ Ω m² at 24° from [1−11], 66.0 at 15° from [11−1] and 88.2 at 16° from [011], with a harmonic mean of 64.6.", "The remaining notes are on the crystal's structure and ground state.", "The crystal's relaxation moved far from the starting structure.", "Another structure of this formula, a measured one (COD 1509890) in space group I4_132, lies 12 meV per atom below the crystal."]}, "run_times": {"this_property": ["r²SCAN+rVV10 single point with band energies, 6 runs (12 atoms, 168 k-points): from 22 s (bands at 141 k-points) to 44 s (bands at 320 k-points) on 16 vCPUs (AMD EPYC), summing to 3.6 min.", "BoltzTraP2, band interpolation and Boltzmann transport, 3 runs (12 atoms, 4 bands): from 3 s (141 irreducible k-points) to 7 s (1,010 irreducible k-points) on 4 vCPUs (AMD EPYC), summing to 13 s.", "Together these used 59 vCPU-minutes."]}}